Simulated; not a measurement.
{"material": "amorphous SiO₂/largely crystalline HfO₂ with an oxide layer of 50% Al and 50% Ba", "family": "dipole layers between amorphous silica and largely crystalline hafnia", "design": {"dopant": "Ba", "codopant": "Al", "share": 50}, "added_cations_1e14_per_cm2": {"Al": 3.63, "Ba": 3.63}, "method": "Learned potentials made this structure. NEP89 quenched the two films, and PET-MAD relaxed them, and then, with every mass set to 25 u, melted the middle of the stack at 5000 K, held it at 3200 K for 4.5 ps, cooled it to 1400 K in 9 ps and then to 100 K, and relaxed it. r²SCAN at 500 eV (PAW, Γ point, dipole correction) then relaxed it for up to 12 steps, towards 0.12 eV/Å. Atoms tagged 0 stayed where the potentials put them, and those tagged 2 moved as one body. The undoped stacks' and crystalline oxides' values were calculated beforehand in the DFT code, with the same PAW files. A threshold shift is the vacuum step of a blank, which is the same stack with a layer of HfO₂, less this stack's.", "check_against_measurements": "This method missed its check: for six elements, differences between mean shifts were 0.32 V off, where 0.25 was allowed and predicting no change gives 0.44. That supports a large change's direction, and not its size. The other quantities are unchecked. Measured with Al alone, in other stacks: +40 mV for each 10¹⁴/cm² (Suarez-Segovia et al., IEEE Electron Device Letters), and +0.12 V for 0.56 nm of its oxide (Zheng et al., IEEE Transactions on Electron Devices, 2022). No measured shift was compared for Ba.", "limits": "There is no silicon channel, gate metal or fixed charge, and the layer was put at the interface by hand. The potentials have no explicit long-range electrostatics. PET-MAD's energies favour large dipoles more than r²SCAN's do, so it probably exaggerates differences between layers. The slab's free faces can set its gap. The melt's height is fixed by an assumed volume for each oxide, which the added thickness mostly repeats.", "note": "This is one small glass. Its step scatters from glass to glass by 0.6 to 1.2 V, depending on the layer, so only the mean of many is a prediction. A state's shares are as the DFT code divides it among the atoms, and another division would give other shares.", "zero_of_the_shifts": "The blank only adds HfO₂ to HfO₂, which should shift nothing, yet its vacuum step lies 0.26 ± 0.05 V from that of the stack with no layer, for an unknown cause. So the zero of these shifts is unsure by about that much, and those from the blank were mostly more negative than the measured ones.", "threshold_shift_of_all_cells_V": {"mean": -0.695, "standard_error": 0.081, "cells": 128, "mean_from_the_stack_with_no_layer": -0.43}, "r2SCAN": {"vacuum_step_hafnia_less_silica_eV": -1.286, "slab_gap_eV": 4.341, "highest_filled_state_shares": {"Si": 0.01, "O": 0.94, "Hf": 0.01, "Al": 0.02, "Ba": 0.02}, "lowest_empty_state_shares": {"Si": 0.0, "O": 0.4, "Hf": 0.6, "Al": 0.0, "Ba": 0.0}, "threshold_shift_V": -0.688, "largest_force_left_eV_per_angstrom": 0.161, "dopants": {"Al": {"effective_coordination_number": 4.27, "oxygen_bond_angstrom": 1.799, "share_of_its_oxygens_on_Si": 0.38, "share_of_its_oxygens_on_Hf": 0.38}, "Ba": {"effective_coordination_number": 5.31, "oxygen_bond_angstrom": 2.723, "share_of_its_oxygens_on_Si": 0.52, "share_of_its_oxygens_on_Hf": 0.43}}, "Si_O_Si_bridges": 43, "oxygens_on_one_Si": 10, "O_O_bonds": 0}, "structure_from_the_learned_potentials": {"cell_angstrom": [10.5, 10.5, 29.0], "elements": "Si Si O O O Si O Si Si O O Si O O Si O O O O O O Si O O Si Si Si Si O O O Si O O O O Si O Si O O O O O Si O O O Si O O Si O Si O O Si O O O Si O Si O O O O O Si O Si O O O O Hf O Hf O Hf O O Hf O Hf Hf O O Hf O O O Hf O Hf O Hf O O O Hf O Hf O Hf Hf O Hf O O O O O O O O O O O O Hf O O O O Hf Hf O O Hf O O O Hf Hf Hf O Hf O O Hf O O O Al Al O Ba Al O O Al O O O Ba Ba O O O Ba O", "tags": "011011000100011110110110101111011001110111111100100100111010000011000100212111112222122221121212211111221112212111212121221212121222212221112211111111111111111111", "positions_angstrom": [[5.265, 9.789, 6.171], [7.532, 5.793, 9.18], [0.938, 10.098, 13.913], [4.364, 3.748, 6.576], [8.592, 5.257, 10.295], [10.121, 3.586, 12.949], [2.082, 4.79, 7.226], [4.171, 7.804, 8.184], [0.012, 1.104, 6.898], [3.135, 0.793, 12.696], [4.382, 6.175, 7.904], [0.307, 8.926, 5.906], [2.952, 1.602, 7.381], [7.431, 1.342, 12.209], [7.787, 8.055, 10.73], [8.459, 3.606, 12.663], [5.768, 5.557, 12.37], [5.263, 8.869, 7.548], [8.94, 2.677, 10.234], [7.274, 9.55, 11.085], [6.665, 4.502, 8.696], [3.877, 7.884, 11.309], [1.772, 2.924, 9.117], [0.81, 10.486, 6.009], [7.588, 10.271, 12.513], [8.231, 9.89, 6.143], [0.077, 0.358, 12.774], [6.34, 7.018, 12.826], [3.341, 6.395, 11.648], [9.165, 10.07, 12.851], [0.596, 0.721, 8.396], [7.512, 4.444, 16.542], [10.368, 1.933, 13.195], [3.448, 6.298, 5.535], [4.139, 8.991, 5.245], [7.834, 7.352, 12.216], [2.477, 0.096, 11.386], [6.409, 3.096, 10.909], [2.056, 1.378, 8.714], [0.124, 4.441, 14.147], [9.123, 8.196, 9.791], [8.776, 3.429, 16.512], [6.762, 7.048, 9.912], [3.732, 4.102, 12.967], [9.753, 4.125, 10.164], [2.768, 9.007, 11.614], [1.498, 8.148, 5.115], [10.365, 4.466, 8.702], [7.862, 2.688, 11.453], [6.758, 9.815, 5.484], [2.825, 8.132, 7.326], [5.635, 3.587, 9.577], [8.307, 6.558, 7.996], [2.994, 7.885, 5.718], [4.124, 8.064, 9.734], [2.886, 0.618, 9.891], [4.258, 5.04, 11.822], [8.932, 0.849, 6.535], [0.848, 0.279, 11.368], [9.318, 9.075, 5.217], [3.603, 5.219, 6.796], [0.397, 2.699, 6.787], [4.455, 2.186, 7.182], [5.073, 0.924, 6.345], [4.423, 4.407, 10.285], [0.204, 4.097, 11.474], [5.297, 2.321, 8.581], [10.45, 8.149, 7.324], [1.056, 3.74, 7.896], [5.24, 8.063, 12.17], [9.045, 8.014, 8.154], [8.076, 9.159, 7.576], [2.068, 5.687, 23.825], [1.956, 7.893, 16.333], [9.064, 5.687, 23.822], [9.008, 8.59, 18.414], [2.406, 0.892, 15.684], [3.812, 6.023, 19.723], [8.976, 7.13, 19.964], [7.306, 0.775, 19.777], [9.057, 2.877, 23.881], [2.062, 0.436, 23.831], [0.315, 1.728, 23.459], [0.318, 0.475, 21.876], [9.158, 3.27, 18.582], [9.07, 9.566, 22.362], [9.068, 0.438, 23.833], [0.314, 3.201, 22.073], [3.816, 6.976, 23.457], [9.139, 1.807, 20.0], [3.906, 7.41, 18.163], [5.565, 8.126, 23.884], [7.288, 6.033, 19.778], [5.561, 0.436, 23.818], [1.961, 8.423, 18.176], [7.323, 0.469, 21.875], [2.066, 4.314, 22.354], [9.056, 4.581, 20.195], [2.08, 4.576, 20.245], [2.098, 1.882, 19.994], [5.538, 3.32, 18.452], [5.446, 9.83, 20.186], [9.061, 4.312, 22.356], [7.302, 5.723, 21.875], [0.255, 6.018, 19.746], [3.752, 0.668, 19.787], [3.734, 4.614, 18.226], [5.558, 4.316, 22.358], [2.068, 2.879, 23.882], [7.216, 7.337, 18.091], [2.066, 8.129, 23.883], [0.278, 9.872, 18.123], [2.072, 9.826, 20.155], [5.434, 1.844, 19.892], [7.32, 8.447, 22.072], [3.744, 2.118, 17.959], [5.561, 5.684, 23.836], [9.134, 9.818, 20.189], [3.804, 0.467, 21.87], [0.388, 4.607, 18.272], [5.566, 9.558, 22.354], [5.558, 2.877, 23.882], [2.037, 7.062, 19.799], [3.817, 8.443, 22.064], [5.576, 7.13, 20.009], [3.81, 1.727, 23.451], [2.045, 3.377, 18.641], [3.813, 3.191, 22.057], [3.753, 10.01, 18.03], [7.315, 6.976, 23.459], [0.318, 8.447, 22.062], [0.32, 5.724, 21.87], [7.308, 3.197, 22.063], [0.346, 0.626, 19.744], [0.318, 6.98, 23.453], [2.067, 9.565, 22.356], [3.82, 5.72, 21.873], [5.573, 8.606, 18.494], [0.378, 2.102, 18.151], [5.823, 8.576, 16.389], [7.311, 1.73, 23.453], [9.071, 8.127, 23.885], [5.582, 4.561, 20.115], [7.314, 2.23, 18.354], [7.281, 7.542, 16.064], [5.464, 9.688, 15.024], [0.148, 7.322, 18.162], [3.916, 6.674, 15.454], [2.656, 10.411, 14.222], [7.38, 4.701, 18.217], [6.393, 7.242, 14.41], [3.763, 0.793, 16.743], [6.673, 10.014, 13.787], [3.868, 9.194, 14.511], [5.196, 0.765, 15.786], [5.382, 2.528, 13.852], [10.186, 0.855, 15.925], [6.012, 3.849, 16.319], [7.886, 5.857, 15.908], [8.761, 8.495, 16.327], [10.421, 6.555, 15.429], [7.299, 9.897, 18.361]]}, "structure_after_r2SCAN": {"cell_angstrom": [10.5, 10.5, 29.0], "elements": "Si Si O O O Si O Si Si O O Si O O Si O O O O O O Si O O Si Si Si Si O O O Si O O O O Si O Si O O O O O Si O O O Si O O Si O Si O O Si O O O Si O Si O O O O O Si O Si O O O O Hf O Hf O Hf O O Hf O Hf Hf O O Hf O O O Hf O Hf O Hf O O O Hf O Hf O Hf Hf O Hf O O O O O O O O O O O O Hf O O O O Hf Hf O O Hf O O O Hf Hf Hf O Hf O O Hf O O O Al Al O Ba Al O O Al O O O Ba Ba O O O Ba O", "tags": "011011000100011110110110101111011001110111111100100100111010000011000100212111112222122221121212211111221112212111212121221212121222212221112211111111111111111111", "positions_angstrom": [[5.265, 9.789, 6.171], [7.535, 5.787, 9.176], [0.67, 9.728, 13.676], [4.364, 3.748, 6.576], [8.591, 5.257, 10.297], [10.155, 3.379, 12.893], [2.082, 4.79, 7.226], [4.171, 7.804, 8.184], [0.012, 1.104, 6.898], [2.861, 0.55, 12.702], [4.382, 6.175, 7.904], [0.307, 8.926, 5.906], [2.952, 1.602, 7.381], [7.251, 1.34, 12.199], [7.687, 8.085, 10.669], [8.489, 3.528, 12.68], [5.683, 5.579, 12.307], [5.263, 8.869, 7.548], [8.83, 2.664, 10.22], [7.101, 9.569, 10.967], [6.665, 4.502, 8.696], [3.714, 7.811, 11.256], [1.784, 2.924, 9.11], [0.81, 10.486, 6.009], [7.334, 10.25, 12.436], [8.231, 9.89, 6.143], [-0.132, 0.168, 12.639], [6.182, 7.057, 12.721], [3.238, 6.311, 11.619], [8.897, 10.003, 12.806], [0.596, 0.721, 8.396], [6.875, 3.993, 16.442], [10.292, 1.73, 13.096], [3.448, 6.298, 5.535], [4.139, 8.991, 5.245], [7.688, 7.403, 12.167], [2.253, -0.054, 11.316], [6.361, 3.168, 10.936], [2.056, 1.378, 8.714], [0.268, 4.159, 14.097], [9.067, 8.216, 9.795], [8.243, 3.123, 16.368], [6.711, 7.035, 9.855], [3.701, 4.054, 12.946], [9.71, 4.078, 10.145], [2.517, 8.853, 11.483], [1.498, 8.148, 5.115], [10.365, 4.466, 8.702], [7.788, 2.68, 11.482], [6.758, 9.815, 5.484], [2.825, 8.132, 7.326], [5.623, 3.597, 9.566], [8.307, 6.558, 7.996], [2.994, 7.885, 5.718], [4.059, 8.052, 9.716], [2.807, 0.585, 9.919], [4.206, 4.981, 11.78], [8.932, 0.849, 6.535], [0.629, 0.122, 11.22], [9.318, 9.075, 5.217], [3.603, 5.219, 6.796], [0.397, 2.699, 6.787], [4.455, 2.186, 7.182], [5.073, 0.924, 6.345], [4.367, 4.385, 10.234], [0.196, 3.944, 11.422], [5.297, 2.321, 8.581], [10.45, 8.149, 7.324], [1.056, 3.74, 7.896], [5.09, 8.076, 12.056], [9.045, 8.014, 8.154], [8.076, 9.159, 7.576], [1.537, 5.128, 23.739], [1.407, 7.393, 16.254], [8.532, 5.127, 23.736], [8.506, 8.048, 18.425], [1.982, 0.285, 15.643], [3.303, 5.462, 19.635], [8.462, 6.572, 19.938], [6.794, 0.262, 19.693], [8.526, 2.318, 23.795], [1.531, -0.123, 23.745], [-0.216, 1.169, 23.373], [-0.213, -0.085, 21.79], [8.636, 2.736, 18.43], [8.539, 9.006, 22.276], [8.537, -0.122, 23.747], [-0.217, 2.642, 21.987], [3.284, 6.417, 23.371], [8.624, 1.277, 19.878], [3.386, 6.846, 18.089], [5.034, 7.567, 23.798], [6.767, 5.494, 19.704], [5.03, -0.123, 23.732], [1.472, 7.858, 18.12], [6.792, -0.09, 21.789], [1.535, 3.755, 22.268], [8.532, 4.013, 20.069], [1.518, 4.0, 20.149], [1.572, 1.335, 19.89], [5.0, 2.773, 18.367], [4.912, 9.283, 20.114], [8.53, 3.752, 22.27], [6.77, 5.164, 21.789], [-0.249, 5.444, 19.682], [3.241, 0.114, 19.708], [3.2, 4.041, 18.16], [5.027, 3.757, 22.272], [1.537, 2.319, 23.796], [6.745, 6.826, 18.034], [1.534, 7.569, 23.797], [-0.22, 9.316, 18.078], [1.563, 9.277, 20.068], [4.927, 1.302, 19.812], [6.789, 7.888, 21.986], [3.255, 1.539, 17.877], [5.03, 5.125, 23.75], [8.625, 9.287, 20.128], [3.272, -0.092, 21.784], [-0.117, 4.085, 18.139], [5.035, 8.999, 22.268], [5.027, 2.317, 23.796], [1.532, 6.493, 19.744], [3.286, 7.884, 21.978], [5.062, 6.58, 19.933], [3.279, 1.168, 23.365], [1.52, 2.81, 18.529], [3.282, 2.632, 21.971], [3.275, 9.446, 17.963], [6.784, 6.417, 23.373], [-0.213, 7.888, 21.976], [-0.211, 5.165, 21.784], [6.777, 2.637, 21.977], [-0.17, 0.104, 19.655], [-0.213, 6.421, 23.367], [1.536, 9.005, 22.27], [3.289, 5.161, 21.787], [5.043, 8.06, 18.429], [-0.162, 1.553, 18.018], [5.291, 8.088, 16.363], [6.78, 1.171, 23.367], [8.54, 7.567, 23.799], [5.061, 4.011, 20.039], [6.805, 1.714, 18.244], [6.789, 7.14, 16.055], [5.178, 9.144, 14.824], [-0.355, 6.784, 18.153], [3.358, 6.268, 15.125], [2.355, 9.981, 14.114], [6.799, 4.214, 18.106], [6.135, 7.399, 14.296], [3.358, 0.211, 16.663], [6.34, 9.969, 13.654], [3.537, 8.712, 14.276], [4.762, 0.185, 15.671], [4.962, 2.058, 13.798], [9.767, -0.054, 15.804], [5.44, 3.26, 16.256], [7.039, 5.412, 15.719], [8.317, 7.998, 16.321], [9.864, 5.78, 15.664], [6.793, 9.369, 18.314]]}, "run_times": ["melt and quench of 2 cells with the learned potential PET-MAD, 64 runs (162 atoms): 2,515 to 5,271 s each on 4 vCPUs (AMD EPYC, Intel Xeon).", "r²SCAN relaxation, 128 runs (162 atoms): 84 to 915 s each on 16 vCPUs (AMD EPYC, Intel Xeon).", "HSE06 single point, 4 runs (162 atoms): 379 to 1,149 s each on 16 vCPUs (AMD EPYC, Intel Xeon)."]}